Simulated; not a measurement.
{"formula": "SrLa2Mn3O9", "space_group": "P-3c1", "property": "plasma frequency and Fermi velocity", "method": {"name": "r²SCAN+U (U = 1.7 eV on Mn)", "program": "The DFT code and BoltzTraP2 26.3.1", "known_error": "In our tests on 28 metals, its plasma frequencies missed the measured ones by 13% in the median and were mostly too high, most of all in the magnets Fe and FeSn, at 1.7 and 2.6 times the measured."}, "notes": ["BoltzTraP2 interpolated the bands from 449 irreducible k-points. The sums over the Fermi surface are at 300 K, without spin–orbit coupling. The plasma frequency is Drude's, unscreened. All electrons are taken to have one mean free path λ, which isn't calculated. Correlations that make electrons heavier are left out.", "These figures depend on the U, and this method can leave a real Mott insulator metallic.", "These are the figures of the magnetic order that is given, and can change much with that order.", "The remaining notes are on the crystal's structure and ground state.", "r²SCAN+U can choose the wrong magnetic order, or give one to a crystal that really has none."], "caution": "The crystal's structure or ground state is in some doubt; see the notes after the results.", "structure": {"cell": {"a": 5.512, "c": 13.348}, "sites": [["Sr", "2a", 0, 0, 0.25], ["La", "4d", "1/3", "2/3", 0.0852], ["Mn", "2b", 0, 0, 0], ["Mn", "4d", "1/3", "2/3", 0.3327], ["O", "6f", 0.4627, 0, 0.25], ["O", "12g", 0.1182, 0.3365, 0.9198]], "relaxed_in": "r²SCAN+U (U = 1.7 eV on Mn)", "starting_structure": "a calculated one from the Alexandria database"}, "values": {"plasma_frequency_eV": 2.6, "rms_fermi_velocity_1e5_m_per_s": 6.53, "resistivity_times_mean_free_path_1e-16_ohm_m2": 50.9, "lowest_plasma_frequency_eV": 2.31, "highest_plasma_frequency_eV": 2.73, "resistivity_times_mean_free_path_along_best_axis_1e-16_ohm_m2": 47.2, "resistivity_times_mean_free_path_along_worst_axis_1e-16_ohm_m2": 60.4, "spin_polarisation_of_current_percent": 100}, "ground_state": {"method": "r²SCAN+U", "program": "dft", "energy_above_hull_meV_per_atom": 0, "magnetic_order": "ferromagnetic"}, "notes_on_the_results": {"notes": ["The plasma frequency is 2.73 eV in the ab plane and 2.31 along c, with a root mean square of 2.60.", "The resistivity times λ is 47.2 × 10⁻¹⁶ Ω m² in the ab plane and 60.4 along c, with a harmonic mean of 50.9.", "The mean plasma frequency is 2.60 eV for the majority spin and 0.00 eV for the minority spin, which add in squares. In these sums the two spins have 0.07 and 0.00 states per eV and atom. With one relaxation time, the current's spin polarisation is 100%, in favour of the majority spin.", "The remaining notes are on the crystal's structure and ground state.", "The Mn ions lie on a symmetry axis and, by a rough count from the net moment, may have their d level partly filled, and no run started from a Jahn–Teller distortion that alternates from ion to ion. So r²SCAN+U could have missed a gap that needs such a distortion, or an order of the orbitals or charges.", "The crystal comes out as a metal with its U, which suits insulators: a U favours moments, and an order of charges or orbitals that would open a gap can be missed."]}, "run_times": {"this_property": ["r²SCAN+U single point with band energies, 8 runs (30 atoms, 243 k-points, spin-polarised): from 31 s (bands at 31 k-points) to 3.2 min (bands at 320 k-points) on 16 vCPUs (AMD EPYC), summing to 13 min.", "BoltzTraP2, band interpolation and Boltzmann transport, 4 runs (30 atoms): from 3 s (5 bands, 31 irreducible k-points) to 6 s (6 bands, 449 irreducible k-points) on 4 vCPUs (AMD EPYC), summing to 17 s.", "Together these used 3.6 vCPU-hours."]}}